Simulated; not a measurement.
{"material": "amorphous In₇₉Sn₁₂Al₉ oxide", "family": "amorphous oxide semiconductors", "design": {"base": "In", "second": "Al", "second_percent": 9, "third": "Sn", "third_percent": 12, "fourth": null, "fourth_percent": 0}, "nominal_atomic_percent": {"Al": 3.52, "In": 30.86, "O": 60.94, "Sn": 4.69}, "method": "The learned potential PET-MAD-S 1.6 cooled 6 melts of about 100 atoms (starting temperature 3300 to 3600 K) at 75 to 220 K/ps, with its pressure corrected to DFT's, to 45% of their starting temperature, and then to 300 K in a few ps. r²SCAN+rVV10 then relaxed each glass's atoms and volume at 0 K. Springs kept the hot anions from pairing. So fast a quench leaves more disorder than a real glass has, and the composition may really crystallise or unmix. VASP then calculated the cells in r²SCAN+rVV10 at one k-point, without spin. A cell counts as relaxed if no force is over 0.15 eV/Å. A learned potential proposes how the ions follow a strain or a field, and directions in which it slides are pinned. That can leave one cell's modulus a fifth too high. The moduli are Voigt's averages, an upper bound. Neighbours are counted within 1.32 times the cation's usual distance to its three nearest anions, and their means are over the cations. The mean bond length averages each kind of bond's median. The formation energy is from the elements' crystals and molecules, whose runs had their own cutoff and k-meshes, with no correction. The electrons' responses are plain r²SCAN's. ε∞ is from our DFT code, by perturbation theory on a 3×3×3 mesh, with the cells as VASP had relaxed them. The ions' part of κ is VASP's, with Born charges from a finite field at one k-point. The spectrum is VASP's, of independent electrons on a 3×3×3 mesh, with the empty bands raised by HSE06's shift. Tauc's line is fitted where α is 30,000 to 200,000 per cm, and no gap is given where it ends well below the cells' lowest transitions. The index is at 633 nm, from our DFT code's ε∞, with that spectrum's dispersion.", "check_against_measurements": {"summary": "Against measurements on dense films and bulk glasses of oxides and oxynitrides, this method's mean error, and its root-mean-square error in a change, were: density 1% low and 5% (45 cases); Young's modulus 18% low and 21% (29 cases); index 1% high and 3% (34 cases); dielectric constant κ 3% low and 37% (76 cases); Tauc gap 13% low and 23% (31 cases, and 1 with no value). Over amorphous materials of all sorts, they were 1% high and 2% for 50 bond lengths, and 1% high and 13% for 53 coordination numbers. No formation energy or thermal conductivity was compared. Those cases had ε∞ from VASP's finite field at one k-point, so the index and κ with our DFT code's ε∞ haven't been compared with measurements.", "properties": {"density": {"bar": "met", "least_change_taken_as_resolved": "12%"}, "Young's modulus": {"bar": "missed, with an error in a change of 21% (23% among films), against a bar of 11% and 64% for predicting no change", "least_change_taken_as_resolved": "26%"}, "refractive index": {"bar": "missed, with an error in a change of 4.1% among films, against a bar of 3.5% and 19% for predicting no change", "least_change_taken_as_resolved": "7%"}, "dielectric constant κ": {"bar": "missed, with an error in a change of 37% (45% among films), against a bar of 15% and 90% for predicting no change", "least_change_taken_as_resolved": "57%"}, "mean bond length": {"bar": "missed, with an error in a change of 2.7% among films, against a bar of 2% and 22% for predicting no change", "least_change_taken_as_resolved": "4%"}, "mean coordination number": {"bar": "missed, with an error in a change of 13% (15% among films), against a bar of 10% and 69% for predicting no change", "least_change_taken_as_resolved": "17%"}}}, "density_g_per_cm3": {"mean": 6.61, "standard_error": 0.047, "cells": 6}, "youngs_modulus_gpa": {"mean": 107.513, "standard_error": 8.386, "cells": 4}, "refractive_index": {"mean": 2.149, "standard_error": 0.011, "cells": 4}, "static_dielectric_constant": {"mean": 15.694, "standard_error": 0.616, "cells": 4}, "mean_coordination": {"mean": 5.624, "standard_error": 0.048, "cells": 6}, "mean_bond_length_angstrom": {"mean": 2.124, "standard_error": 0.003, "cells": 6}, "formation_energy_ev_per_atom": {"mean": -1.904, "standard_error": 0.011, "cells": 6}, "reuss_lower_bound_on_youngs_modulus_gpa": 98.976, "neighbours": {"Al": {"O": {"number": 4.81, "median_distance_angstrom": 1.837}}, "In": {"O": {"number": 5.708, "median_distance_angstrom": 2.162}}, "O": {"Al": {"number": 0.277, "median_distance_angstrom": 1.837}, "In": {"number": 2.893, "median_distance_angstrom": 2.162}, "Sn": {"number": 0.436, "median_distance_angstrom": 2.055}}, "Sn": {"O": {"number": 5.679, "median_distance_angstrom": 2.055}}}, "notes_on_the_results": {"remarks": ["2 of the 6 melts showed Bragg peaks at first, and ended amorphous only when cooled again, faster.", "Cell 3 gave no elastic constants. They came out unstable, which this method's noise can cause.", "Cell 5 gave no elastic constants. They came out unstable, which this method's noise can cause.", "HSE06's highest filled and lowest empty levels at Γ, which may be a defect's, lie 2.07, 2.28, 2.10, 2.39 eV apart in the cells. It puts the six levels on each side of the gap 1.07 eV further apart, on average, than r²SCAN does.", "No Tauc gap is given, since the fitted line ends below the cells' lowest transitions.", "The cells' own indices are 2.182, 2.142, 2.130, 2.141, and those cells' mean density is 6.572 g/cm³."]}, "run_times": ["r²SCAN response to a field in our DFT code, 4 runs (97 to 100 atoms): 27 to 35 s each on one H100."]}